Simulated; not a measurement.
{"reaction": "[WO₂(C₂HO₄)(C₂O₄)(H₂O)]⁻ + C₂H₂O₄ ⇌ [WO(C₂HO₄)(C₂O₄)₂(H₂O)]⁻ + H₂O", "what": "Exchange of hydroxide, oxide or water for C₂H₂O₄, to give W(VI) with 3 × oxalate, at a net charge of −1", "ligand": {"name": "oxalate", "as_a_neutral_molecule": "C₂H₂O₄", "SMILES_without_its_movable_protons,_and_with_its_donors_numbered": "[O-:1]C(=[O:2])C([O-:3])=[O:4]"}, "about": "An equilibrium in water at 25 °C and infinite dilution, of the sort that decides what wet etches, cleans and polishes dissolve and keep in solution. A complex here has one central atom, and is given in its lowest form found, with whatever number of bound waters that has. Ions and ligands are crossed to fill series, so many of these species would really precipitate, polymerise or react further, or form too slowly to be seen, and none of that is considered.", "series": ["Exchange of hydroxide, oxide or water for C₂H₂O₄, to give M(VI) with 3 × oxalate, at a net charge of −1", "Exchange of hydroxide, oxide or water for L, with a charge of 0, to give W(VI) with 3 × L, at a net charge of −1", "Exchange of hydroxide, oxide or water for C₂H₂O₄, to give W(VI) with n × oxalate, at a net charge of −1", "Exchange of hydroxide, oxide or water for C₂H₂O₄, to give W(VI) with 3 × oxalate, at a net charge of q"], "method": {"solvent": "There are two models of the water, both inside a continuum. The fuller one gives each solute 12 explicit outer waters, beyond any that are bound to its centre. The other has no outer waters. The continuum has no hydrogen bonds, and hydrates small or highly charged ions too weakly, so without outer waters a reaction that neutralises charge is often too favourable by many powers of ten.", "structures": "The learned potential OrbMol-v2, with a cheap continuum and corrections from DFT, searched the number of bound waters, the donors, the protons' places, the shape and the conformation. The lowest forms were then relaxed in B3LYP-D4 by PySCF, in C-PCM water with SMD's radii, with def2-SVP on H to F, def2-TZVP on heavier atoms (less the main groups' f functions), and diffuse functions on N, chalcogens and halogens. They were ranked by their free energy in ωB97M-V, the main method, less 8 kJ/mol for each bound water, which is our estimate of its gain from outer waters. The lowest was given outer waters, as were any close second and any likely form with one or two more bound waters, which may last only among outer ones. The lowest of those was then taken, by that method and the potential's vibrations, or by DFT's own where those were in doubt. It's used in every method. The model with no outer waters uses the form from which that cluster was begun, which needn't be its own lowest. Except under its clusters, a species is described below as it is with no outer waters.", "outer_waters": "The learned potential searched about 250 arrangements of the outer waters on that form, and B3LYP-D4 relaxed the whole of the likeliest cluster in which the solute keeps its protons and ligands. Its vibrations are from one-sided differences of DFT's forces, less the potential's estimate of their anharmonic error. A solute X has the chemical potential of X(H₂O)₁₂, less that of (H₂O)₁₂ at a twelfth of the liquid's concentration. One minimum so stands for the liquid's many arrangements. Bound waters may come off as it relaxes, which leaves more than 12 outer ones, and those further ones are subtracted at water's own chemical potential. The solute's conformation isn't searched again among the waters, so it may keep an inner hydrogen bond that they would really open. A free ligand, or an ion with only water's ligands, usually has the mean of two or three independent searches. Any CCSD(T) value with outer waters is ωB97M-V's, plus what CCSD(T) changes in the reaction without them, in which each proton is for this counted as H₃O⁺ less H₂O. There is none if a species has another form among the waters.", "free_energies": "All methods share the terms for nuclear motion: a rigid rotor with B3LYP-D4's unscaled harmonic vibrations, from differences of its forces, with Grimme's free-rotor entropy for modes under about 100 cm⁻¹. Small imaginary wavenumbers, which waters' nearly free turns often give, count as real. The terms include the spin's multiplicity and the symmetry number, which for a complex and its clusters is that of its donors on the nearest ideal polyhedron, halved if it's chiral and its ligand isn't. A linear complex has the whole molecule's, if that is larger. Other forms, conformers and orbital degeneracy aren't counted. Solutes are at 1 mol/L, and water is the pure liquid.", "stand_ins": "So it searched again, with a closed-shell element standing in for the centre, for the forms and outer waters of [WO₂(C₂HO₄)(C₂O₄)(H₂O)]⁻, and for the forms and outer waters of [WO(C₂HO₄)(C₂O₄)₂(H₂O)]⁻. DFT relaxed both results with the real element, and the second was taken if it was clearly lower or a new form.", "energies": "Final energies are single points by PySCF, in the def2-TZVPD basis with density fitting, in SMD's continuum of water at 25 °C, with SMD18's radii for Br and I and at least 2 Å for each metal. Elements past Kr have def2's scalar-relativistic core potentials, and there is no other relativity, no spin–orbit coupling and no counterpoise correction. The second continuum is C-PCM, with 1.2 times the van der Waals radii (1.32 Å for H, and at least 2.4 Å for metals) and no surface tensions. The values in a vacuum are on the same structures. There most ions with two or more negative charges don't bind their last electrons, which only the basis holds in. ", "water": "With outer waters, a water molecule's chemical potential is the step from (H₂O)₁₂ to (H₂O)₁₃, by the means of about 16 searches of each. Without them, it's that of one molecule in the continuum, at 55.34 mol/L.", "properties": "Charges, spins and Wiberg's bond orders are of ωB97M-V's orbitals in SMD, in intrinsic atomic orbitals that are built on the free atoms' Hartree–Fock orbitals. The frontier levels are that calculation's too, where the lowest empty one is often a diffuse state, and the dipole is about the centre of mass.", "tests": "Of 464 species that were searched again with twice the starts, 13 came out over 14 kJ/mol lower with outer waters, which is 2.5 powers of ten in a constant, and 13 as much higher. The largest fall was 25 kJ/mol. Of 925 searches of outer waters on ions that had several, 1 ended over 25 kJ/mol above their middle one, or the lower of two. Such a stray is left out, but wouldn't be noticed in a complex with a ligand, which nearly always has only one. In 189 reactions with no outer waters, ωB97M-V/def2-QZVPPD was 2.9 kJ/mol from the main method on average (4.2% of their free energies' mean size). In 189 reactions with no outer waters, ωB97M-V by Psi4 was 0.9 kJ/mol from the main method on average (1.3% of their free energies' mean size).", "runs": "The runs below include those on rival forms, whose warnings needn't apply to the forms that are used."}, "results": [{"model": "with 12 outer waters", "equation": "[WO₂(C₂HO₄)(C₂O₄)(H₂O)]⁻ + C₂H₂O₄ ⇌ [WO(C₂HO₄)(C₂O₄)₂(H₂O)]⁻ + H₂O", "known_error": "We found too few measured constants of this sort to check it. As a rough guide, this is the check of our binding constants. Against 553 binding constants that were measured, or follow from measured constants, ωB97M-V's values with 12 outer waters were 2.5 powers of ten off on average (50% of their mean size), with a mean error of +1.8.", "scatter": "Independent searches of one solute's outer waters scatter by about 6 kJ/mol, which here is a standard deviation of about 1.5 in the value.", "log₁₀ K of exchange": {"ωB97M-V": -0.1, "PBE0-D3(BJ)": -0.6, "r²SCAN-D4": 1.0}, "agreement": "The 3 methods differ in sign, and span 1.6. They share the structures and the model of the water, whose errors aren't in that spread."}, {"model": "with no outer waters", "equation": "[WO₂(C₂HO₄)(C₂O₄)(H₂O)]⁻ + C₂H₂O₄ ⇌ [WO(C₂HO₄)(C₂O₄)₂(H₂O)]⁻ + H₂O", "known_error": "We found too few measured constants of this sort to check it. As a rough guide, this is the check of our binding constants. Against 553 binding constants that were measured, or follow from measured constants, ωB97M-V's values with no outer waters were 9.3 powers of ten off on average (185% of their mean size), with a mean error of +9.3.", "log₁₀ K of exchange": {"ωB97M-V": -3.1, "PBE0-D3(BJ)": -4.3, "r²SCAN-D4": -2.4, "LC-ωPBE-D3(BJ)": -3.7}, "agreement": "The 4 methods agree in sign, and span 1.9, or 61% of ωB97M-V's value. They share the structures and the model of the water, whose errors aren't in that spread.", "in_another_continuum": {"ωB97M-V in C-PCM": -3.2}}], "free_energy's_parts_kJ_per_mol": {"ωB97M-V energy in a vacuum": -12.8, "ωB97M-V SMD solvation": 8.8, "B3LYP-D4 nuclear motion, with spin and symmetry": 21.6, "total with no outer waters": 17.6, "ωB97M-V change to the model with outer waters": -17.1, "total with 12 outer waters": 0.5}, "species": [{"species": "[WO₂(C₂HO₄)(C₂O₄)(H₂O)]⁻", "spin": "singlet", "coordination_number": 6, "shape": "distorted octahedral", "opposite_each_other": ["H₂O and O", "O and carboxyl O of C₂O₄", "carboxyl O of C₂HO₄ and carboxyl O of C₂O₄"], "bonds_to_the_centre": [{"donor": "carboxyl O of C₂HO₄", "B3LYP-D4_lengths_Å": [2.017], "ωB97M-V_bond_orders": [0.54]}, {"donor": "carboxyl O of C₂O₄", "B3LYP-D4_lengths_Å": [2.018, 2.138], "ωB97M-V_bond_orders": [0.57, 0.37]}, {"donor": "O", "B3LYP-D4_lengths_Å": [1.725, 1.734], "ωB97M-V_bond_orders": [1.74, 1.7]}, {"donor": "H₂O", "B3LYP-D4_lengths_Å": [2.34], "ωB97M-V_bond_orders": [0.21]}], "ωB97M-V_charges_e": {"W": 2.06, "C₂HO₄": -0.55, "C₂O₄": -1.28, "O, on average": -0.67, "H₂O": 0.1}, "the_ligands'_movable_protons_are_on": {"carboxyl O": 1}, "most_positive_proton": {"on": "O", "ωB97M-V_charge_e": 0.439, "B3LYP-D4_bond_length_Å": 0.98}, "ωB97M-V_levels_eV": {"highest filled": -10.355, "lowest empty": -0.151}, "ωB97M-V_dipole_D": 11.2, "ωB97M-V_SMD_solvation_energy_kJ_per_mol": -254.3, "B3LYP-D4_zero_point_energy_kJ_per_mol": 252.9, "symmetry_number": 0.5, "searched": {"relaxations by the learned potential": 616, "constitutions ranked by DFT": 64, "forms that DFT began to relax": 18}, "other_forms": [{"form": "[WO₂(C₂HO₄)(C₂O₄)]⁻", "spin": "singlet", "shape": "octahedral", "donors": {"carboxyl O of C₂HO₄": 2, "carboxyl O of C₂O₄": 2, "O": 2}, "the_ligands'_movable_protons_are_on": {"carboxyl O": 1}, "free_energy_above_it_with_no_outer_waters_kJ_per_mol": {"ωB97M-V": -12.8, "PBE0-D3(BJ)": -12.8, "r²SCAN-D4": -10.8, "LC-ωPBE-D3(BJ)": -14.6}}, {"form": "[WO(C₂O₄)₂(OH)]⁻", "spin": "singlet", "shape": "octahedral", "donors": {"carboxyl O of C₂O₄": 4, "OH": 1, "O": 1}, "free_energy_above_it_with_no_outer_waters_kJ_per_mol": {"ωB97M-V": -4.4, "PBE0-D3(BJ)": -4.9, "r²SCAN-D4": -7.7, "LC-ωPBE-D3(BJ)": -4.9}}], "its_clusters_with_outer_waters": [{"hydrogen_bonds_given_to_the_outer_waters": 2, "hydrogen_bonds_taken_from_them": 8, "ωB97M-V_charge_on_them_e": -0.06, "B3LYP-D4_bonds_to_the_centre_Å": {"carboxyl O of C₂HO₄": [1.994], "carboxyl O of C₂O₄": [2.012, 2.116], "O": [1.732, 1.751], "H₂O": [2.286]}, "ωB97M-V_chemical_potential_less_that_with_no_outer_waters_kJ_per_mol": -3.0}]}, {"species": "C₂H₂O₄", "spin": "singlet", "the_ligands'_movable_protons_are_on": {"carboxyl O": 2}, "most_positive_proton": {"on": "O", "ωB97M-V_charge_e": 0.444, "B3LYP-D4_bond_length_Å": 0.978}, "ωB97M-V_most_negative_donor's_charge_e": -0.55, "ωB97M-V_levels_eV": {"highest filled": -10.83, "lowest empty": 0.26}, "ωB97M-V_dipole_D": 4.28, "ωB97M-V_SMD_solvation_energy_kJ_per_mol": -45.9, "B3LYP-D4_zero_point_energy_kJ_per_mol": 126.8, "symmetry_number": 1, "searched": {"relaxations by the learned potential": 176, "constitutions ranked by DFT": 1, "forms that DFT began to relax": 4}, "its_clusters_with_outer_waters": [{"hydrogen_bonds_given_to_the_outer_waters": 2, "hydrogen_bonds_taken_from_them": 3, "ωB97M-V_charge_on_them_e": 0.19, "ωB97M-V_chemical_potential_less_that_with_no_outer_waters_kJ_per_mol": -1.9}, {"hydrogen_bonds_given_to_the_outer_waters": 2, "hydrogen_bonds_taken_from_them": 2, "ωB97M-V_charge_on_them_e": 0.16, "ωB97M-V_chemical_potential_less_that_with_no_outer_waters_kJ_per_mol": -6.9}, {"hydrogen_bonds_given_to_the_outer_waters": 2, "hydrogen_bonds_taken_from_them": 4, "ωB97M-V_charge_on_them_e": 0.23, "ωB97M-V_chemical_potential_less_that_with_no_outer_waters_kJ_per_mol": -8.8}]}, {"species": "[WO(C₂HO₄)(C₂O₄)₂(H₂O)]⁻", "spin": "singlet", "coordination_number": 7, "shape": "pentagonal bipyramidal", "opposite_each_other": ["O and carboxyl O of C₂HO₄"], "bonds_to_the_centre": [{"donor": "carboxyl O of C₂O₄", "B3LYP-D4_lengths_Å": [2.036, 2.037, 2.049, 2.057], "ωB97M-V_bond_orders": [0.59, 0.58, 0.57, 0.57]}, {"donor": "carboxyl O of C₂HO₄", "B3LYP-D4_lengths_Å": [2.118], "ωB97M-V_bond_orders": [0.37]}, {"donor": "O", "B3LYP-D4_lengths_Å": [1.701], "ωB97M-V_bond_orders": [1.93]}, {"donor": "H₂O", "B3LYP-D4_lengths_Å": [2.157], "ωB97M-V_bond_orders": [0.41]}], "ωB97M-V_charges_e": {"W": 2.14, "C₂O₄, on average": -1.11, "C₂HO₄": -0.69, "O": -0.49, "H₂O": 0.27}, "the_ligands'_movable_protons_are_on": {"carboxyl O": 1}, "most_positive_proton": {"on": "O", "ωB97M-V_charge_e": 0.457, "B3LYP-D4_bond_length_Å": 0.976}, "ωB97M-V_levels_eV": {"highest filled": -10.422, "lowest empty": -0.679}, "ωB97M-V_dipole_D": 11.03, "ωB97M-V_SMD_solvation_energy_kJ_per_mol": -260.5, "B3LYP-D4_zero_point_energy_kJ_per_mol": 316.6, "symmetry_number": 1, "searched": {"relaxations by the learned potential": 792, "constitutions ranked by DFT": 64, "forms that DFT began to relax": 18}, "other_forms": [{"form": "[WO₂(C₂HO₄)(C₂H₂O₄)(C₂O₄)]⁻", "spin": "singlet", "shape": "octahedral", "donors": {"carboxyl O of C₂H₂O₄": 1, "carboxyl O of C₂O₄": 2, "carboxyl O of C₂HO₄": 1, "O": 2}, "the_ligands'_movable_protons_are_on": {"carboxyl O": 3}, "free_energy_above_it_with_no_outer_waters_kJ_per_mol": {"ωB97M-V": -1.5, "PBE0-D3(BJ)": -9.3, "r²SCAN-D4": 1.1, "LC-ωPBE-D3(BJ)": -5.6}}, {"form": "[WO(C₂HO₄)(C₂O₄)₂]⁻", "spin": "singlet", "shape": "pentagonal bipyramidal", "donors": {"carboxyl O of C₂HO₄": 2, "carboxyl O of C₂O₄": 4, "O": 1}, "the_ligands'_movable_protons_are_on": {"carboxyl O": 1}, "free_energy_above_it_with_no_outer_waters_kJ_per_mol": {"ωB97M-V": -3.0, "PBE0-D3(BJ)": -6.2, "r²SCAN-D4": -2.9, "LC-ωPBE-D3(BJ)": -5.3}}], "B3LYP-D4_atoms_Å": "W 0.000 0.000 0.000; O 1.178 0.785 1.492; C 0.773 0.853 2.734; O 1.418 1.289 3.662; C -0.651 0.283 2.868; O -1.102 -0.127 1.707; O -1.259 0.220 3.913; O -1.764 5.284 0.530; C -1.474 4.246 -0.236; O -1.568 4.274 -1.442; C -1.002 2.997 0.559; O -0.717 1.986 -0.170; O -0.942 3.079 1.782; O -0.089 0.056 -2.046; C -1.169 -0.272 -2.709; O -1.285 -0.262 -3.914; C -2.291 -0.681 -1.736; O -1.885 -0.592 -0.493; O -3.394 -1.034 -2.088; O 0.679 -1.556 0.112; O 1.815 0.830 -0.818; H -1.614 5.039 1.469; H 2.270 1.475 -0.244; H 1.732 1.206 -1.715", "forms_compared_with_outer_waters": {"about": "Each is from its own search, and as DFT left it. Their free energies are by ωB97M-V and the learned potential's vibrations, and are unsure by about 10 kJ/mol. ", "forms": [{"form": "[WO(C₂HO₄)(C₂O₄)₂(H₂O)]⁻", "spin": "singlet", "shape": "pentagonal bipyramidal", "donors": {"carboxyl O of C₂O₄": 4, "carboxyl O of C₂HO₄": 1, "O": 1, "H₂O": 1}, "the_ligands'_movable_protons_are_on": {"carboxyl O": 1}, "free_energy_kJ_per_mol": 0}, {"form": "[WO₂(C₂HO₄)(C₂H₂O₄)(C₂O₄)]⁻", "spin": "singlet", "shape": "octahedral", "donors": {"carboxyl O of C₂H₂O₄": 1, "carboxyl O of C₂O₄": 2, "carboxyl O of C₂HO₄": 1, "O": 2}, "the_ligands'_movable_protons_are_on": {"carboxyl O": 3}, "free_energy_kJ_per_mol": 17}]}, "its_clusters_with_outer_waters": [{"hydrogen_bonds_given_to_the_outer_waters": 3, "hydrogen_bonds_taken_from_them": 7, "ωB97M-V_charge_on_them_e": 0.16, "B3LYP-D4_bonds_to_the_centre_Å": {"carboxyl O of C₂O₄": [2.041, 2.067, 2.068, 2.089], "carboxyl O of C₂HO₄": [2.121], "O": [1.702], "H₂O": [2.059]}, "ωB97M-V_chemical_potential_less_that_with_no_outer_waters_kJ_per_mol": -35.0}], "the_first_cluster's_B3LYP-D4_atoms_Å": "W 0.000 0.000 0.000; O 1.236 0.328 1.652; C 0.846 0.073 2.857; O 1.514 0.255 3.867; C -0.577 -0.501 2.882; O -1.066 -0.569 1.676; O -1.147 -0.845 3.897; O 0.280 4.954 2.065; C -0.280 4.233 1.140; O -0.591 4.687 0.047; C -0.582 2.753 1.487; O -0.637 1.970 0.463; O -0.750 2.424 2.653; O -0.152 0.367 -2.029; C -1.242 0.128 -2.687; O -1.356 0.186 -3.902; C -2.380 -0.279 -1.745; O -1.948 -0.334 -0.510; O -3.509 -0.530 -2.104; O 0.598 -1.577 -0.228; O 1.698 0.995 -0.606; H 0.659 4.457 2.899; H 2.064 1.707 0.039; H 1.791 1.438 -1.560; O -3.770 0.309 -5.407; H -2.971 0.241 -4.846; H -3.446 0.661 -6.248; O 2.582 2.934 0.806; H 2.976 2.709 1.675; H 3.282 3.382 0.308; O 0.278 2.114 5.706; H 0.672 2.081 6.592; H 0.635 1.330 5.245; O 0.668 1.719 -4.968; H 0.000 1.035 -4.740; H 0.998 1.503 -5.853; O -2.321 2.681 -1.907; H -1.721 2.623 -1.143; H -1.782 3.091 -2.620; O 3.494 2.093 3.306; H 2.891 1.372 3.605; H 4.080 2.291 4.052; O 1.456 3.998 4.081; H 0.972 3.388 4.692; H 2.198 3.452 3.748; O -0.802 3.897 -3.935; H -0.108 4.309 -3.377; H -0.323 3.191 -4.418; O 4.012 -0.779 -0.343; H 3.191 -0.279 -0.500; H 4.469 -0.262 0.359; O 5.312 0.672 1.657; H 4.676 1.184 2.205; H 5.906 1.338 1.281; O 1.169 4.746 -2.131; H 1.709 5.550 -2.164; H 0.633 4.814 -1.314; O 2.156 2.244 -2.718; H 1.856 3.160 -2.506; H 1.672 1.999 -3.543"}], "run_times": ["a search by a learned potential (OrbMol-v2, with a cheap continuum), with single points and forces by B3LYP-D4 in C-PCM water in PySCF, 2 runs (25 to 30 atoms): 1,276 to 1,738 s each on 16 vCPUs (AMD EPYC).", "relaxation of the likeliest forms by B3LYP-D4 in C-PCM water, in PySCF, 4 runs (22 to 27 atoms): 599 to 1,837 s each on 16 vCPUs (AMD EPYC, Intel Xeon).", "a search by a learned potential (OrbMol-v2, with a cheap continuum and a closed-shell stand-in for the centre), with single points and forces by B3LYP-D4 in C-PCM water in PySCF, 2 runs (25 to 30 atoms): 1,283 to 2,345 s each on 16 vCPUs (AMD EPYC, Intel Xeon).", "a search by a learned potential (OrbMol-v2, with a cheap continuum), with single points by B3LYP-D4 in C-PCM water in PySCF, 2 runs (3 to 8 atoms): 18 to 63 s each on 8 vCPUs (AMD EPYC).", "relaxation of the likeliest forms by B3LYP-D4 in C-PCM water, in PySCF, 2 runs (3 to 8 atoms): 17 to 76 s each on 4 vCPUs (AMD EPYC).", "vibrations by B3LYP-D4 in C-PCM water, in PySCF, 2 runs (3 to 8 atoms): 5 to 92 s each on 4 vCPUs (AMD EPYC).", "def2-TZVPD single points in PySCF, in four functionals in SMD water, and in ωB97M-V also in C-PCM and a vacuum, 8 runs (3 to 16 atoms): 11 to 1,162 s each on 4 vCPUs (AMD EPYC, Intel Xeon).", "def2-TZVPD single points in PySCF, in four functionals in SMD water, and in ωB97M-V also in C-PCM and a vacuum, 8 runs (19 to 24 atoms): 619 to 1,987 s each on 8 vCPUs (AMD EPYC, Intel Xeon).", "vibrations by B3LYP-D4 in C-PCM water, in PySCF, 6 runs (16 to 24 atoms): 453 to 1,686 s each on 16 vCPUs (AMD EPYC, Intel Xeon).", "a search for forms with more bound waters by a learned potential (OrbMol-v2, with a cheap continuum), with single points by B3LYP-D4 in C-PCM water in PySCF, 2 runs (22 to 27 atoms): 148 to 173 s each on 8 vCPUs (AMD EPYC).", "a search of outer waters by a learned potential (OrbMol-v2, with a cheap continuum), 7 runs (44 to 60 atoms): 692 to 1,274 s each on 32 vCPUs (AMD EPYC, Intel Xeon).", "relaxation with outer waters by B3LYP-D4 in C-PCM water, in PySCF, 5 runs (44 to 52 atoms): 292 to 3,254 s each on 16 vCPUs (AMD EPYC, Intel Xeon).", "a search of outer waters by a learned potential (OrbMol-v2, with a cheap continuum), with a closed-shell stand-in for the centre, 4 runs (52 to 60 atoms): 1,061 to 1,574 s each on 32 vCPUs (AMD EPYC, Intel Xeon).", "relaxation with outer waters by B3LYP-D4 in C-PCM water, in PySCF, 6 runs (55 to 60 atoms): 995 to 4,773 s each on 32 vCPUs (AMD EPYC, Intel Xeon).", "def2-TZVPD single points in PySCF, in three functionals in SMD water (55 atoms): 1,569 s on 32 vCPUs (AMD EPYC).", "vibrations with outer waters by B3LYP-D4 in C-PCM water, in PySCF, 10 runs (44 to 60 atoms): 1,257 to 8,921 s each on 32 vCPUs (AMD EPYC, Intel Xeon).", "def2-TZVPD single points in PySCF, in three functionals in SMD water, 3 runs (44 atoms): 649 to 722 s each on 16 vCPUs (AMD EPYC, Intel Xeon).", "def2-TZVPD single points in PySCF, in four functionals in SMD water, and in ωB97M-V also in C-PCM and a vacuum (27 atoms): 1,041 s on 16 vCPUs (AMD EPYC).", "def2-TZVPD single points in PySCF, in three functionals in SMD water, 2 runs (60 atoms): 1,149 to 1,623 s each on 60 vCPUs (AMD EPYC)."]}